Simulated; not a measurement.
{"formula": "Ba2Ni2Si", "space_group": "R-3m", "property": "one free layer's structure and bands, and the energy to peel it off the crystal", "method": {"name": "r²SCAN+rVV10", "program": "dft", "known_error": "Layers with moments or a Hubbard U are all but untested against measurement, and in our tests of r²SCAN+rVV10 on others its exfoliation energies lay within the wide scatter of measurements for three crystals and 35% under the one measurement for a fourth, and of gapless layers only graphene has been compared, whose work function it put 0.3 eV too low."}, "notes": ["Those differ slightly, which adds to the error of any difference between the runs, and can by itself fail a check.", "The layer's values leave out spin–orbit coupling.", "The free layer keeps the order of spins that it has within the crystal, and no other was tried.", "r²SCAN can give a metal moments that the real one lacks, so the layer's may be false, and so may the bands that it has with them.", "The layer was relaxed with about 14 Å of vacuum between its images, keeping its symmetry, and wasn't tested for distortions or unstable vibrations. Its cell is converged to about 0.3% by its stress, with any steps made between relaxations in fixed cells.", "The space group and the ground state are the bulk crystal's, as are the sizes of the errors in the later notes, though their warnings about the method hold for the layer too.", "The remaining notes are on the crystal's structure and ground state.", "r²SCAN+rVV10 can give a metal moments that are too large, or that the real one lacks, and can choose the wrong order."], "caution": "Some of these results are doubtful; see the notes after them.", "structure": {"free_layer": {"layer_group_in_its_standard_setting": "p-3m1", "cell": {"a": 4.069, "b": 4.069, "gamma": 120.0}, "columns": ["element", "x", "y", "height_Å", "moment_within_its_sphere_μB"], "atoms": [["Ba", 0.6667, 0.3333, -2.578, -0.03], ["Ba", 0.3333, 0.6667, 2.578, -0.03], ["Ni", 0.3333, 0.6667, -0.424, -0.11], ["Ni", 0.6667, 0.3333, 0.424, -0.11], ["Si", 0.0, 0.0, 0.0, -0.01]], "relaxed_in": "r²SCAN+rVV10"}, "bulk_crystal": {"cell": {"a": 4.054, "c": 27.666}, "sites": [["Ba", "6c", 0, 0, 0.4278], ["Ni", "6c", 0, 0, 0.3184], ["Si", "3a", 0, 0, 0]], "relaxed_in": "r²SCAN+rVV10", "starting_structure": "a calculated one from the Alexandria database"}}, "values": {"exfoliation_energy_meV_per_Å2": 52.1, "exfoliation_energy_meV_per_atom": 148, "layer_band_gap_eV": 0.0, "layer_states_at_fermi_level_per_eV_per_atom": 0.77, "layer_work_function_eV": 2.95, "layer_magnetic_order": "ferromagnetic", "layer_net_moment_μB_per_formula_unit": 0.87, "layer_thickness_between_outermost_nuclei_Å": 5.16, "layer_strain_when_freed_percent": 0.4, "layer_spacing_in_the_crystal_Å": 9.22, "shortest_contact_between_layers_Å": 3.99}, "ground_state": {"method": "r²SCAN+rVV10", "program": "dft", "energy_above_hull_meV_per_atom": 21, "magnetic_order": "ferromagnetic", "kind_of_order_is_decided_in_this_method": false}, "notes_on_the_results": {"notes": ["The shortest contact between the crystal's layers is Ba–Ba, which may be partly a chemical bond, unlike those in the van der Waals crystals of our tests.", "The remaining notes are on the crystal's structure and ground state.", "The magnetic order is undecided, since a rougher run with opposed spins, which are slight within the atomic spheres, ended near or below parallel spins and wasn't followed up."]}, "run_times": {"this_property": ["r²SCAN+rVV10 single point, 10 runs (5 atoms, 1,568 k-points, spin-polarised): 13 to 46 s each on 16 vCPUs (AMD EPYC), summing to 4.3 min.", "r²SCAN+rVV10 single point, 2 runs (5 atoms, 196 k-points, spin-polarised, cell with vacuum): 68 s to 4.6 min each on 4 vCPUs (AMD EPYC).", "r²SCAN+rVV10 relaxation in a fixed cell, 3 runs (5 atoms, 196 k-points, spin-polarised, cell with vacuum): from 48 s (3 steps) to 59 s (5 steps) on 16 vCPUs (AMD EPYC), summing to 2.6 min.", "r²SCAN+rVV10 single point with band energies (5 atoms, 196 k-points, bands at 115 k-points, spin-polarised, cell with vacuum): 39 s on 16 vCPUs (AMD EPYC).", "Together these used 2.4 vCPU-hours."]}}